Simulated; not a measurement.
{"film": "amorphous InGaZnO₄ of low density (4.75 g/cm³)", "defect": "one added H", "method": "Plane-wave PAW DFT in our DFT code, at the one k-point (¼, ¼, ¼) and at the film's own fixed lattice. r²SCAN found the structures, with the middle of a smooth cutoff at 330 eV in the searches and then at 540 eV. HSE06, DD-PBE0 and HISS are single points at those structures, at 510 eV. DD-PBE0 has 1/ε∞ = 0.337 of exact exchange, by the film's calculated ε∞, and HISS is a double range-separated hybrid. An even number of electrons was relaxed without spin, and then tested for a lower magnetic state in r²SCAN, but in the hybrids only at saddles with a narrow gap. \"HSE06, relaxed\" is no single point, but has each structure converged again in HSE06. At each charge DFT relaxed starting structures about the site, and for a full shell that stayed there a learned potential proposed more. The lowest form at the site was taken, which needn't be the lowest in the cell. Where hops were searched, it then settled, step by step, into any lower minimum that it reaches with its electrons kept, either over less than 0.2 eV or, if that minimum is no hop away, by a way no higher than its lowest hop. Values are for the settled form unless they say otherwise. H was searched throughout one sphere, of radius 3.5 Å about an O, so its forms lie at different places. At +1 it's a hydroxyl. At −1 it was searched as H⁻ on metal, and separately as a hydroxyl beside two electrons that metals trap within 4.2 Å of the H, and a level takes the lower of those in each method unless it says otherwise. That second search mostly began by drawing two metals together as the O between them made way. It had no learned potential, hops or settling, so how fast its form arises is unknown, and charge 0 wasn't started from it. A formation energy has the Fermi level at the conduction edge, counts O from ½O₂ and H from ½H₂ at rest, and has Kumagai and Oba's correction for a charge's images. A level (q/q′) is the Fermi level at which those charges tie. Levels are counted from the same method's conduction edge in the perfect cell, with its atoms at rest, so a negative one is in the gap and a positive one in the band. A hop moves an O or H by over 1.5 Å to another site, or changes what an H is bonded to. It keeps any trapped electrons at every minimum and saddle on its way, and in r²SCAN has a barrier back of at least 0.15 eV. Its barrier is r²SCAN's highest saddle over the start, with no zero-point energy or correction for images. Where it has several, those within 0.1 eV of that one were tested too, and some lower ones, as where its prefactor is large. Its rate adds the waiting time over any of them that lengthens the wait by a quarter or more in some method. An untested one may still be the slowest. A rate is along that one way, and counts no time in any minimum but the start. A hop's end may fall further. A single hop may be undone, so these aren't the activation energies of diffusion. Rates are from harmonic transition-state theory with quantum modes and no thermal expansion, times Skodje and Truhlar's tunnelling factor for a parabolic barrier. A prefactor is one saddle's rate divided by exp(−barrier/kT), so it includes the zero-point energy, which the barrier leaves out. Every method's rate has r²SCAN's prefactor, in which any other mode within 15 cm⁻¹ of zero counts as 15. A site that has no such form, as one that traps nothing, has no value. A hop is a site's lowest of its sort in r²SCAN, even where the defect would sooner ionise. A site has no value where none of that sort was converged, and may have none where its search suggests a lower one, so those that have one needn't be typical. Nor has it one in a method in which the hop is shallow, with a filled level at its start or a counted saddle over the conduction edge or within 0.3 eV of it. Two sites of a cell that give the same values, as where they lead to one form, count once. Each quantity is over the sites that have it in all the methods shown, and a method that lacks over a fifth of its sites isn't shown. Sites are grouped by the metals about the vacant site, the hydroxyl's O or the hydride, and for a level about the O that was taken out.", "film's_making": "The film is modelled by 8 cubic, periodic and stoichiometric cells of 168 atoms, with no surface and no hydrogen of their own. A learned potential cooled each from a melt, at 10 K/ps from 1,900 to 700 K, in a swollen box that it then released, which left it less dense, with wider voids. r²SCAN relaxed the cells to zero pressure, though a cube keeps a shear stress of about 1 GPa, and aged them: it put a vacancy (neutral, and +2) or a proton at each O, or a hydride beside each metal atom, relaxed, undid that and relaxed again, and kept any form that was over 0.04 eV lower with no O–O or metal–metal bond. A wider search can still find lower ones. A sputtered or ALD film isn't made so, and its structure may differ.", "known_errors": {"levels": "At 34 sites r²SCAN's search was repeated with twice the effort and another seed. Of their 60 forms, 49 kept their energy within 0.05 eV. Seven came out lower, by up to 0.4 eV (about 30% of r²SCAN's gap), and four higher, by up to 0.75. Forms in five compositions were relaxed again in cells eight times as large, in r²SCAN at the lower cutoff and with no new search. Some bare vacancies then gave their electrons to the band, and fell by 0.4 to 1.5 eV (30% of r²SCAN's gap or more), so the small cell can hold forms that a film wouldn't. They were all three neutral ones whose filled level lay within 0.3 eV of the conduction edge, three of 13 from there to 0.7, and seven of nine at +1 within 0.6, but none of 13 deeper forms. With electrons kept at the defect, 39 levels moved by 0.05 eV (root mean square; 4% of that gap), and 81 formation energies by 0.06, but 20 others, in which more than five atoms move over 0.5 Å, by 0.18 (15%). At the same structures, 16 r²SCAN levels differed in VASP by 0.04 eV, and 40 formation energies by 0.07 (root mean squares; 3 and 5% of the gap). From each method's conduction edge, 29 levels lay on average 0.57 eV higher in r²SCAN than in the RPA with G₀W₀'s edge, and 0.40 higher in HSE06 (19 and 14% of G₀W₀'s gap). DD-PBE0's and HISS's differed from the RPA's by 2 and 5% of it (root mean squares), though their gaps are 17% wider. Those tests were made before the hydroxyl was searched at −1. With about twice the starts its energy stayed within 0.05 eV at 17 of 24 sites, fell at six, by up to 0.3 eV (about 25% of r²SCAN's gap), and rose at one, by 0.4. A site then also starts from the whole cell's other minima, which lowered about one in eight, by a median of 0.3 eV and up to 1.2. Others may be missed by as much. In cells eight times as large, 20 forms with two electrons trapped beside one H were relaxed again too. Five of the nine whose filled level lay over r²SCAN's conduction edge or within 0.3 eV of it gave them to the band, but none of 11 deeper ones. With their electrons kept, their levels moved by 0.05 eV (root mean square; 3% of r²SCAN's gap). With the hydroxyl, 13 r²SCAN levels differed in VASP by 0.02 eV (2% of the gap), and 11 lay on average 0.57 eV over the RPA's, HSE06's 0.36 over, DD-PBE0's 0.04 under and HISS's 0.06 over (19, 12, 1 and 2% of G₀W₀'s gap). The correction for images puts its whole charge at the H, which by a model of two point charges lowers its level by about 0.02 eV.", "hops": "At 34 sites r²SCAN's search was repeated with twice the effort and another seed. Of their 50 lowest barriers, 37 stayed within 0.05 eV. The rest moved by a median of 24%, and three several-fold, mostly as the defect began in another form. At the full cutoff and with opposite finite differences, 12 hops' r²SCAN prefactors moved by 0.08 of a decade (root mean square; 20%), but the harmonic approximation itself wasn't tested. Converged again in cells eight times as large, in r²SCAN at the lower cutoff, 61 barriers moved by 0.10 eV (root mean square; 12% of their mean), and most where the defect rearranges the film widely. Nine more had saddles whose filled level lay over r²SCAN's conduction edge or within 0.3 eV of it, and at least four of those ionised. Even with their electrons kept at the defect, the nine fell by 25% on average (17% in HSE06 at those structures), and two by over 75%. At the same structures, 31 r²SCAN barriers differed in VASP by 0.05 eV (root mean square; 6%). Against the RPA at the same structures, 36 barriers of defects with H were on average 12% lower in r²SCAN, and 7 to 8% in HSE06 and DD-PBE0, while HISS's scattered by 12%. For 24 of bare vacancies, the root mean square difference was 5% in HSE06 and DD-PBE0, 10% in r²SCAN and 14% in HISS. "}, "lab_check": {"levels": "We found no measured thermodynamic level or formation energy of this defect in an amorphous film, so those and their trends with composition are unchecked. r²SCAN and HSE06 make H a shallow donor in crystalline ZnO, In₂O₃ and β-Ga₂O₃, as H or muonium is observed to be, while DD-PBE0 and HISS put its (+1/−1) level 0.3 eV under β-Ga₂O₃'s conduction edge. In dense amorphous InGaZnO₄ each method makes the lowest H⁺ stabler than the lowest H⁻ up to the conduction edge, in all eight cells, and in HSE06 no neutral atom was stable at any of 58 sites, as measured carriers and muons imply. A hydroxyl beside two trapped electrons, which was searched after that check, is stabler than the cell's lowest H⁺ at the edge in one of them in DD-PBE0 and HISS, and in none in r²SCAN or HSE06. With no bar set, H⁻'s filled level there (at the 50 or so sites where it stood out from the valence band) was on average 27% shallower in HSE06 than a measured state that grows with H but may be OH's, and 3 to 6% deeper in HISS and DD-PBE0. Five of hydrogen's harmonic wavenumbers in crystalline ZnO and In₂O₃ were 5.3% from measured ones in r²SCAN (root mean square, with the stretches' anharmonicity taken out), which just misses our bar of 5%. HSE06's gap of amorphous InGaZnO₄ is 21% under measured ones, and DD-PBE0's and HISS's are 8 to 9% over.", "hops": "We found no measurement of single hops in a film, or of H⁻'s, so only H⁺'s long-range diffusion was tested. For H⁺ in crystalline In₂O₃, HSE06's diffusivity at 450 °C was 6 times the measured one, within our bar of 30 times, but its activation energy was 44% (0.21 eV) too high, which misses our bar of 25%. In amorphous InGaZnO₄, HSE06's diffusivity (a geometric mean of eight cells) was off from four measured ones by a factor of 12 (from the logarithms' root mean square), within the bar of 30, being about 12 times too low at 100 °C and 19 times too high at 400. Its activation energy was 54% (0.44 eV) over the slope through those four, which misses the bar of 25%, and the other methods' were 46 to 68% over. The search was widened after the first comparison, in which HSE06 had a factor of 14 and 61%. The four are from one study, by way of a later paper's figure, of films rich in H whose ratio we took to be 1:1:1, and don't lie on one line: deuterium's slope up to 200 °C is 0.89 eV, and H's from 300 °C is 1.29. In crystalline ZnO, where we set no bar as measured slopes disagree, HSE06's diffusivity at 300 °C was about 85 times two measured ones, which traps may lower. Models of films' anneals and transistors' drift that were built on like calculations have missed their tests against measurements."}, "density_g/cm³": 4.75, "sites": "32 in 8 cells, each chosen at random, apart from its cell's others", "of_which_are_in_a_lower_form_of_their_cell,_to_which_the_defect_led,_and_needn't_be_typical": 1, "mean_gap_eV": {"r²SCAN": 1.48, "HSE06": 2.61, "DD-PBE0": 4.15, "HISS": 3.47, "HSE06, relaxed": 2.66}, "sites_that_trap_no_further_electrons_in_r²SCAN,_which_alone_searched_them": 0, "other_sites_by_their_stable_charge_at_the_conduction_edge,_before_any_hop": {"r²SCAN": {"+1": 32}, "HSE06": {"+1": 28, "−1": 4}, "DD-PBE0": {"−1": 29, "+1": 3}, "HISS": {"+1": 23, "−1": 9}, "HSE06, relaxed": {"+1": 25, "−1": 4}}, "sites_whose_lowest_way_out_found_in_r²SCAN_is_to_ionise,_by_charge": {"−1": 1}, "the level (+1/−1) from the conduction edge, in eV": {"sites": 29, "mean": {"r²SCAN": 0.5, "HSE06": 0.29, "DD-PBE0": -0.26, "HISS": 0.08, "HSE06, relaxed": 0.25}, "standard_deviation": {"r²SCAN": 0.2, "HSE06": 0.22, "DD-PBE0": 0.24, "HISS": 0.25, "HSE06, relaxed": 0.22}, "least": {"r²SCAN": 0.01, "HSE06": -0.2, "DD-PBE0": -0.82, "HISS": -0.55, "HSE06, relaxed": -0.23}, "most": {"r²SCAN": 0.77, "HSE06": 0.57, "DD-PBE0": 0.05, "HISS": 0.43, "HSE06, relaxed": 0.54}, "note": "At 11 of those 29 sites it rests on a form that is shallow in r²SCAN, with a filled level over the conduction edge or within 0.3 eV of it, and half or more of such forms ionised in a larger cell."}, "the level (+1/−1) from the conduction edge once each charge has made the most downhill of its lowest few hops, if any, in eV": {"sites": 29, "mean": {"r²SCAN": 0.5, "HSE06": 0.29, "DD-PBE0": -0.27, "HISS": 0.07, "HSE06, relaxed": 0.25}, "standard_deviation": {"r²SCAN": 0.19, "HSE06": 0.21, "DD-PBE0": 0.22, "HISS": 0.23, "HSE06, relaxed": 0.21}, "least": {"r²SCAN": 0.01, "HSE06": -0.2, "DD-PBE0": -0.75, "HISS": -0.43, "HSE06, relaxed": -0.23}, "most": {"r²SCAN": 0.77, "HSE06": 0.56, "DD-PBE0": 0.05, "HISS": 0.43, "HSE06, relaxed": 0.52}, "note": "At 11 of those 29 sites it rests on a form that is shallow in r²SCAN, with a filled level over the conduction edge or within 0.3 eV of it, and half or more of such forms ionised in a larger cell."}, "the formation energy at charge +1, in eV": {"sites": 31, "mean": {"r²SCAN": -0.71, "HSE06": -0.52, "DD-PBE0": 0.08, "HISS": -0.23, "HSE06, relaxed": -0.49}, "standard_deviation": {"r²SCAN": 0.3, "HSE06": 0.29, "DD-PBE0": 0.3, "HISS": 0.32, "HSE06, relaxed": 0.29}, "least": {"r²SCAN": -1.58, "HSE06": -1.35, "DD-PBE0": -0.8, "HISS": -1.15, "HSE06, relaxed": -1.31}, "most": {"r²SCAN": -0.12, "HSE06": 0.1, "DD-PBE0": 0.71, "HISS": 0.42, "HSE06, relaxed": 0.12}, "HSE06's_mean_by_the_metals": {"GaZn": "-0.57 at 4 sites", "In2": "-0.46 at 3 sites", "In2Ga": "-0.47 at 3 sites", "In3": "-0.27 at 3 sites", "InGa": "-0.72 at 5 sites", "InGaZn": "-0.41 at 3 sites", "InZn2": "-0.58 at 7 sites"}}, "the formation energy at charge −1, in eV": {"sites": 30, "mean": {"r²SCAN": 0.29, "HSE06": 0.05, "DD-PBE0": -0.45, "HISS": -0.07, "HSE06, relaxed": 0.01}, "standard_deviation": {"r²SCAN": 0.35, "HSE06": 0.36, "DD-PBE0": 0.39, "HISS": 0.41, "HSE06, relaxed": 0.36}, "least": {"r²SCAN": -0.78, "HSE06": -0.84, "DD-PBE0": -1.32, "HISS": -0.92, "HSE06, relaxed": -0.87}, "most": {"r²SCAN": 0.95, "HSE06": 0.74, "DD-PBE0": 0.17, "HISS": 0.59, "HSE06, relaxed": 0.71}, "note": "At 11 of those 30 sites it rests on a form that is shallow in r²SCAN, with a filled level over the conduction edge or within 0.3 eV of it, and half or more of such forms ionised in a larger cell."}, "the highest filled Kohn–Sham level with over 8% on H, where that is near or over the valence edge, at charge −1, from the conduction edge, in eV": {"sites": 16, "mean": {"r²SCAN": -1.18, "HSE06": -2.14, "DD-PBE0": -3.62, "HISS": -2.92, "HSE06, relaxed": -2.16}, "standard_deviation": {"r²SCAN": 0.14, "HSE06": 0.13, "DD-PBE0": 0.14, "HISS": 0.15, "HSE06, relaxed": 0.12}, "least": {"r²SCAN": -1.4, "HSE06": -2.38, "DD-PBE0": -3.88, "HISS": -3.21, "HSE06, relaxed": -2.38}, "most": {"r²SCAN": -0.89, "HSE06": -1.9, "DD-PBE0": -3.37, "HISS": -2.66, "HSE06, relaxed": -1.94}, "note": "It leaves out any site whose level is buried in the valence band in one of these methods, and so may be too shallow."}, "the trapped electrons' Kohn–Sham level, where it's the highest filled one, at charge −1, from the conduction edge, in eV": {"sites": 29, "mean": {"r²SCAN": -0.41, "HSE06": -0.96, "DD-PBE0": -2.2, "HISS": -1.38, "HSE06, relaxed": -1.08}, "standard_deviation": {"r²SCAN": 0.33, "HSE06": 0.44, "DD-PBE0": 0.51, "HISS": 0.53, "HSE06, relaxed": 0.38}, "least": {"r²SCAN": -1.0, "HSE06": -1.67, "DD-PBE0": -2.98, "HISS": -2.19, "HSE06, relaxed": -1.69}, "most": {"r²SCAN": 0.28, "HSE06": 0.05, "DD-PBE0": -0.92, "HISS": -0.08, "HSE06, relaxed": -0.13}, "note": "It leaves out any site whose level is buried in the valence band in one of these methods, and so may be too shallow. At 11 of those 29 sites it rests on a form that is shallow in r²SCAN, with a filled level over the conduction edge or within 0.3 eV of it, and half or more of such forms ionised in a larger cell."}, "the level (+1/−1) from the conduction edge with H⁻ alone at −1, in eV": {"sites": 29, "mean": {"r²SCAN": 0.74, "HSE06": 0.58, "DD-PBE0": -0.02, "HISS": 0.29, "HSE06, relaxed": 0.55}, "standard_deviation": {"r²SCAN": 0.18, "HSE06": 0.18, "DD-PBE0": 0.18, "HISS": 0.19, "HSE06, relaxed": 0.17}, "least": {"r²SCAN": 0.38, "HSE06": 0.22, "DD-PBE0": -0.37, "HISS": -0.05, "HSE06, relaxed": 0.2}, "most": {"r²SCAN": 1.13, "HSE06": 1.0, "DD-PBE0": 0.4, "HISS": 0.73, "HSE06, relaxed": 0.96}}, "the formation energy at charge −1 with H⁻ alone, in eV": {"sites": 30, "mean": {"r²SCAN": 0.79, "HSE06": 0.65, "DD-PBE0": 0.05, "HISS": 0.36, "HSE06, relaxed": 0.61}, "standard_deviation": {"r²SCAN": 0.33, "HSE06": 0.34, "DD-PBE0": 0.36, "HISS": 0.37, "HSE06, relaxed": 0.34}, "least": {"r²SCAN": 0.2, "HSE06": -0.02, "DD-PBE0": -0.59, "HISS": -0.27, "HSE06, relaxed": -0.05}, "most": {"r²SCAN": 1.6, "HSE06": 1.41, "DD-PBE0": 0.9, "HISS": 1.23, "HSE06, relaxed": 1.38}, "HSE06's_mean_by_the_metals": {"Ga": "0.72 at 7 sites", "GaZn": "0.52 at 3 sites", "In": "0.51 at 7 sites", "InZn": "0.67 at 4 sites"}}, "the energy at charge −1 of the hydroxyl beside trapped electrons, over H⁻'s, in eV": {"sites": 29, "mean": {"r²SCAN": -0.51, "HSE06": -0.6, "DD-PBE0": -0.49, "HISS": -0.4, "HSE06, relaxed": -0.61}, "standard_deviation": {"r²SCAN": 0.4, "HSE06": 0.42, "DD-PBE0": 0.45, "HISS": 0.49, "HSE06, relaxed": 0.42}, "least": {"r²SCAN": -1.44, "HSE06": -1.59, "DD-PBE0": -1.65, "HISS": -1.73, "HSE06, relaxed": -1.59}, "most": {"r²SCAN": 0.22, "HSE06": 0.08, "DD-PBE0": 0.16, "HISS": 0.28, "HSE06, relaxed": 0.08}, "note": "At 11 of those 29 sites it rests on a form that is shallow in r²SCAN, with a filled level over the conduction edge or within 0.3 eV of it, and half or more of such forms ionised in a larger cell."}, "the barrier of the lowest hop found at charge +1 (the proton moves to another O), in eV": {"sites": 26, "mean": {"r²SCAN": 0.69, "HSE06": 0.72, "DD-PBE0": 0.76, "HISS": 0.8, "HSE06, relaxed": 0.72}, "standard_deviation": {"r²SCAN": 0.27, "HSE06": 0.28, "DD-PBE0": 0.29, "HISS": 0.3, "HSE06, relaxed": 0.28}, "least": {"r²SCAN": 0.23, "HSE06": 0.28, "DD-PBE0": 0.32, "HISS": 0.36, "HSE06, relaxed": 0.28}, "most": {"r²SCAN": 1.36, "HSE06": 1.45, "DD-PBE0": 1.5, "HISS": 1.57, "HSE06, relaxed": 1.45}, "HSE06's_mean_by_the_metals": {"GaZn": "0.74 at 3 sites", "In2": "0.84 at 3 sites", "In2Ga": "0.66 at 3 sites", "InGa": "0.87 at 3 sites", "InGaZn": "0.61 at 3 sites", "InZn2": "0.77 at 7 sites"}}, "log10 of the rate per second of the lowest hop found at charge +1 (the proton moves to another O), at 100 °C": {"sites": 26, "mean": {"r²SCAN": 4.9, "HSE06": 4.6, "DD-PBE0": 4.0, "HISS": 3.5, "HSE06, relaxed": 4.6}, "standard_deviation": {"r²SCAN": 3.9, "HSE06": 4.0, "DD-PBE0": 4.0, "HISS": 4.1, "HSE06, relaxed": 4.0}}, "log10 of the rate per second of the lowest hop found at charge +1 (the proton moves to another O), at 250 °C": {"sites": 26, "mean": {"r²SCAN": 7.2, "HSE06": 6.9, "DD-PBE0": 6.5, "HISS": 6.1, "HSE06, relaxed": 7.0}, "standard_deviation": {"r²SCAN": 2.8, "HSE06": 2.9, "DD-PBE0": 2.9, "HISS": 2.9, "HSE06, relaxed": 2.8}, "note": "At 1 of the 32 sites the hop is too fast for the theory in some method, and the mean takes its formula's rate all the same, up to kT/h."}, "log10 of the rate per second of the lowest hop found at charge +1 (the proton moves to another O), at 400 °C": {"sites": 26, "mean": {"r²SCAN": 8.5, "HSE06": 8.3, "DD-PBE0": 7.9, "HISS": 7.6, "HSE06, relaxed": 8.3}, "standard_deviation": {"r²SCAN": 2.1, "HSE06": 2.2, "DD-PBE0": 2.2, "HISS": 2.3, "HSE06, relaxed": 2.2}, "note": "At 1 of the 32 sites the hop is too fast for the theory in some method, and the mean takes its formula's rate all the same, up to kT/h."}, "the barrier of the lowest hop found at charge −1 (H moves among the metals), in eV": {"sites": 28, "mean": {"r²SCAN": 0.71, "HSE06": 0.72, "DD-PBE0": 0.74, "HISS": 0.77, "HSE06, relaxed": 0.72}, "standard_deviation": {"r²SCAN": 0.29, "HSE06": 0.33, "DD-PBE0": 0.35, "HISS": 0.38, "HSE06, relaxed": 0.33}, "least": {"r²SCAN": 0.22, "HSE06": 0.21, "DD-PBE0": 0.19, "HISS": 0.14, "HSE06, relaxed": 0.21}, "most": {"r²SCAN": 1.34, "HSE06": 1.46, "DD-PBE0": 1.51, "HISS": 1.51, "HSE06, relaxed": 1.45}, "HSE06's_mean_by_the_metals": {"Ga": "0.83 at 7 sites", "GaZn": "0.70 at 3 sites", "In": "0.75 at 7 sites", "InZn": "0.56 at 3 sites"}, "note": "In r²SCAN the defect would probably ionise first at 1 of them."}, "log10 of the rate per second of the lowest hop found at charge −1 (H moves among the metals), at 100 °C": {"sites": 28, "mean": {"r²SCAN": 3.4, "HSE06": 3.3, "DD-PBE0": 3.0, "HISS": 2.4, "HSE06, relaxed": 3.3}, "standard_deviation": {"r²SCAN": 3.8, "HSE06": 4.3, "DD-PBE0": 4.5, "HISS": 4.8, "HSE06, relaxed": 4.3}}, "log10 of the rate per second of the lowest hop found at charge −1 (H moves among the metals), at 250 °C": {"sites": 28, "mean": {"r²SCAN": 6.1, "HSE06": 6.0, "DD-PBE0": 5.8, "HISS": 5.4, "HSE06, relaxed": 6.0}, "standard_deviation": {"r²SCAN": 2.7, "HSE06": 3.1, "DD-PBE0": 3.2, "HISS": 3.4, "HSE06, relaxed": 3.1}}, "log10 of the rate per second of the lowest hop found at charge −1 (H moves among the metals), at 400 °C": {"sites": 28, "mean": {"r²SCAN": 7.6, "HSE06": 7.5, "DD-PBE0": 7.4, "HISS": 7.0, "HSE06, relaxed": 7.5}, "standard_deviation": {"r²SCAN": 2.1, "HSE06": 2.4, "DD-PBE0": 2.5, "HISS": 2.6, "HSE06, relaxed": 2.4}}, "the barrier of the lowest hop found at charge −1 (from H on metal to a hydroxyl), in eV": {"sites": 17, "mean": {"HSE06": 1.18, "DD-PBE0": 1.3, "HISS": 1.4, "HSE06, relaxed": 1.18}, "standard_deviation": {"HSE06": 0.35, "DD-PBE0": 0.37, "HISS": 0.41, "HSE06, relaxed": 0.34}, "least": {"HSE06": 0.43, "DD-PBE0": 0.49, "HISS": 0.52, "HSE06, relaxed": 0.45}, "most": {"HSE06": 1.88, "DD-PBE0": 2.01, "HISS": 2.19, "HSE06, relaxed": 1.88}, "HSE06's_mean_by_the_metals": {"Ga": "1.60 at 3 sites", "In": "0.93 at 6 sites"}, "note": "In r²SCAN the defect would probably ionise first at 1 of them, and the hop is shallow at 3 of them, where a larger cell would probably lower its barrier."}, "log10 of the rate per second of the lowest hop found at charge −1 (from H on metal to a hydroxyl), at 100 °C": {"sites": 17, "mean": {"HSE06": -1.3, "DD-PBE0": -2.8, "HISS": -4.3, "HSE06, relaxed": -1.3}, "standard_deviation": {"HSE06": 4.4, "DD-PBE0": 4.6, "HISS": 5.1, "HSE06, relaxed": 4.3}}, "log10 of the rate per second of the lowest hop found at charge −1 (from H on metal to a hydroxyl), at 250 °C": {"sites": 17, "mean": {"HSE06": 2.9, "DD-PBE0": 1.8, "HISS": 0.7, "HSE06, relaxed": 2.9}, "standard_deviation": {"HSE06": 3.1, "DD-PBE0": 3.3, "HISS": 3.6, "HSE06, relaxed": 3.1}}, "log10 of the rate per second of the lowest hop found at charge −1 (from H on metal to a hydroxyl), at 400 °C": {"sites": 17, "mean": {"HSE06": 5.3, "DD-PBE0": 4.4, "HISS": 3.6, "HSE06, relaxed": 5.3}, "standard_deviation": {"HSE06": 2.4, "DD-PBE0": 2.5, "HISS": 2.8, "HSE06, relaxed": 2.4}}}